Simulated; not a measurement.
{"formula": "DyFe4Ge2", "space_group": "P4_2/mnm", "property": "magnetic ground state among collinear orders", "method": {"name": "r²SCAN", "program": "our DFT code", "known_error": "On metals of V to Ni other than oxides and halides in our tests, it told rightly whether a magnet has a net moment or is an antiferromagnet in 82 of 96, made strong magnets' net moments 14% too large on average, and gave moments to 13 of 22 that have no magnetic order. Its competing phases and elements may have used one too. Put on one zero, their energies agreed within 0.13 meV per atom in nine of ten, but about one magnetic run in fifty ended in another state."}, "notes": ["The moments are spins alone, and a site's is that within a sphere whose radius is about 0.4 of its atom's shortest bond.", "Moments that are too large can reverse the polarisation's sign, as they do in iron.", "Dy is calculated as trivalent, with its 4f electrons held in the core, so their moment and levels are left out. Its PAW file is pslibrary's, regenerated with an added f projector that was set by agreement with VASP.", "r²SCAN puts the magnetic metals Cr, Fe and Co too low in energy beside many of their compounds, so one that has been made can seem unstable, most of all where that element is among its competing phases.", "In our tests r²SCAN made most magnetic metals' net moments too large, a few by over half. A weak moment can be several times too large, and even a large one may not be real."], "caution": "Some of these results are doubtful; see the notes after them.", "values": {"magnetic_order_without_4f_moments": "ferromagnetic", "kind_of_order_is_decided_in_this_method": true, "net_moment_without_4f_moments_μB_per_formula_unit": 9.86, "magnetisation_without_4f_moments_T": 1.09, "site_moments_without_4f_moments_μB": {"Dy": -0.15, "Fe": 2.68, "Ge": -0.07}, "spin_polarisation_at_fermi_level_percent_without_4f_moments": -32, "list_of_orders": [{"order": "parallel spins", "energy_meV_per_magnetic_atom": 0}, {"order": "spins opposed in none of the Fe–Fe pairs at 2.57 Å, half at 2.95 Å and half at 4.65 Å", "energy_meV_per_magnetic_atom": 45}, {"order": "spins opposed in none of the Fe–Fe pairs at 2.57 Å, all at 2.95 Å and all at 4.65 Å", "energy_meV_per_magnetic_atom": 60}, {"order": "spins opposed in half of the Fe–Fe pairs at 2.57 Å, none at 2.95 Å and none at 4.65 Å", "energy_meV_per_magnetic_atom": 111}, {"order": "spins opposed in all of the Fe–Fe pairs at 2.57 Å, none at 2.95 Å and none at 4.65 Å", "energy_meV_per_magnetic_atom": 284}]}, "structure": {"cell": {"a": 7.714, "c": 3.558}, "sites": [["Dy", "2a", 0, 0, 0], ["Fe", "8i", 0.1518, 0.5776, 0], ["Ge", "4f", 0.283, 0.283, 0]], "relaxed_in": "r²SCAN", "starting_structure": "a calculated one from the Materials Project"}, "measured": ["The measured magnetic order is antiferromagnetic, in a three-dimensional canted pattern, at 1.5 K, by neutron diffraction (from the paper “Magnetostructural phase transitions of DyFe₄Ge₂: Part II Neutron diffraction”). The calculation holds the 4f electrons of Dy in the core, and so leaves out their moments.", "A real order can be non-collinear, or repeat over a longer distance than any of the few arrangements that are calculated."], "ground_state": {"method": "r²SCAN", "program": "our DFT code", "energy_above_hull_meV_per_atom": 67}, "notes_on_the_results": {"notes": ["By their coarse meshes of k-points, the list's energies can be several meV off.", "The polarisation is averaged over about 0.1 eV, and is negative since it favours the minority spin.", "Another structure of this formula, one built by analogy with a form of ErFe₄Ge₂, in space group Pnnm, lies 28 meV per atom below the crystal.", "This is the lowest state found from 24 collinear starts. The list's distances and energies, per Fe, are from rougher runs with fewer k-points, on the structure relaxed from parallel spins. With the two compared states relaxed and with the full k-points, the best other state of this shape lies 40 meV per Fe higher. One opposed order ends in a cell of another shape, which differs from this one by a strain of up to 10%, and lies 27 meV per Fe above this state. That isn't a coupling of the spins. The list leaves out further states, from +118 up."]}}